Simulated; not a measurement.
{"formula": "BaAgSb", "space_group": "P6_3/mmc", "property": "orbital make-up of the electronic states", "method": {"name": "r²SCAN+rVV10, with Löwdin's projections of the states", "program": "our DFT code", "known_error": "In our tests on 61 crystals, our DFT code and VASP agreed within 0.05 eV on a centre and 1 point on a share nine times in ten, but another choice of orbitals often changes a share by 10 to 60% of itself, and typically moves a centre by 0.1 eV, or by 0.3 for an early metal's d and 0.7 for a metal's p."}, "notes": ["Our DFT code projects the states on free atoms' orbitals, made orthogonal by Löwdin's method, and our own script averages over energy, so counts and shares are approximate.", "A shell's centre is the mean energy of the middle 80% of its filled states, over all its element's atoms, and its marks are the means around their 10% and 90% points. Its count includes its share of the bonds, so a formally empty shell has one too.", "Energies are from the valence-band top, and states are counted down to −12 eV, or −17 for Ba 5p, Sb 5s and Sb 5p. A shell may have gaps between its marks, so its centre is a mean and needn't be a level. Weight in a distant band can pull a mark far out, and the centre too.", "The shares of the highest filled and the lowest empty state are means over any states that are degenerate with them. Those within 0.3 eV can differ, since a flatter band nearby can outweigh that state.", "The rest of the states lies in shells that aren't named, such as most elements' outer s, or in no orbital, as between the atoms. Most metals' empty p shells aren't projected on, so their neighbours' counts and shares take in part of that weight.", "The empty d shell of Ba is projected on for the shares, and not for the counts.", "The d shell of Ba is wide enough to take in part of the neighbours' states, so its weight in the filled states can be too high.", "These states are calculated without spin–orbit coupling, which would split Ba 5p and Sb 5p, and could mix or swap the make-up of the band edges.", "The remaining notes are on the crystal's structure and ground state.", "With spin–orbit coupling a gap in r²SCAN+rVV10 is usually too narrow, so it needn't be nearer the real one than the gap without."], "caution": "The crystal's structure or ground state is in some doubt; see the notes after the results.", "values": {"filled_shells": {"Ba 5p": {"electrons_per_atom": 6.0, "centre_eV": -14.06, "lower_mark_eV": -14.2, "upper_mark_eV": -13.8}, "Ag 4d": {"electrons_per_atom": 9.9, "centre_eV": -5.18, "lower_mark_eV": -5.6, "upper_mark_eV": -4.5}, "Sb 5s": {"electrons_per_atom": 1.7, "centre_eV": -9.46, "lower_mark_eV": -9.8, "upper_mark_eV": -6.5}, "Sb 5p": {"electrons_per_atom": 4.6, "centre_eV": -2.31, "lower_mark_eV": -5.1, "upper_mark_eV": -1.2}}, "shares_within_0.3_eV_of_the_valence_band_top_percent": {"Sb 5p": 72, "Ag 4d": 12, "Ba 5d": 9, "the rest": 7}, "shares_within_0.3_eV_of_the_conduction_band_bottom_percent": {"Ba 5d": 72, "Sb 5p": 9, "Ag 4d": 3, "Sb 5s": 1, "the rest": 15}, "shares_of_the_highest_filled_state_percent": {"Sb 5p": 80, "Ag 4d": 12, "the rest": 8}, "shares_of_the_lowest_empty_state_percent": {"Ba 5d": 70, "Sb 5p": 7, "Ag 4d": 5, "Sb 5s": 2, "the rest": 16}}, "structure": {"cell": {"a": 4.842, "c": 9.206}, "sites": [["Ba", "2a", 0, 0, 0], ["Ag", "2c", "1/3", "2/3", 0.25], ["Sb", "2d", "1/3", "2/3", 0.75]], "relaxed_in": "r²SCAN+rVV10", "starting_structure": "a calculated one from the Materials Project"}, "ground_state": {"method": "r²SCAN+rVV10", "program": "our DFT code", "energy_above_hull_meV_per_atom": 0, "magnetic_order": "none"}, "notes_on_the_results": {"notes": ["The highest energy at which Ba 5p holds most of the states is −13.89 eV, and the next band begins 3.70 eV above that.", "The remaining notes are on the crystal's structure and ground state.", "In r²SCAN+rVV10, a gap as narrow as this crystal's is often half the real one, or less."]}, "run_times": {"this_property": ["Our DFT code, r²SCAN+rVV10 single point with density of states, 2 runs (6 atoms, 196 k-points, 1,014-point k-mesh for the density of states): 13 to 19 s each on 16 vCPUs (AMD EPYC).", "Of these, the runs added for the analysis of the shells used 3.5 vCPU-minutes.", "Of these, the runs added for the analysis of the band edges used 5.1 vCPU-minutes."]}}